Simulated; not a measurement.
{"formula": "Ta2Fe3Pt4", "space_group": "C2/m", "property": "plasma frequency and Fermi velocity", "method": {"name": "r²SCAN", "program": "The DFT code and BoltzTraP2 26.3.1", "known_error": "In our tests on 28 metals, its plasma frequencies missed the measured ones by 13% in the median and were mostly too high, most of all in the magnets Fe and FeSn, at 1.7 and 2.6 times the measured."}, "notes": ["BoltzTraP2 interpolated the bands from 3232 irreducible k-points. The sums over the Fermi surface are at 300 K, without spin–orbit coupling. The plasma frequency is Drude's, unscreened. All electrons are taken to have one mean free path λ, which isn't calculated. Correlations that make electrons heavier are left out.", "These are the figures of the magnetic order that is given, and can change much with that order.", "The remaining notes are on the crystal's structure and ground state.", "r²SCAN puts the magnetic metals Cr, Fe and Co too low in energy beside many of their compounds, so one that has been made can seem unstable, most of all where that element is among its competing phases.", "r²SCAN can give a metal moments that are too large, or that the real one lacks, and can choose the wrong order."], "values": {"plasma_frequency_eV": 3.33, "rms_fermi_velocity_1e5_m_per_s": 3.47, "resistivity_times_mean_free_path_1e-16_ohm_m2": 16.9, "lowest_plasma_frequency_eV": 2.92, "highest_plasma_frequency_eV": 3.76, "resistivity_times_mean_free_path_along_best_axis_1e-16_ohm_m2": 13.4, "resistivity_times_mean_free_path_along_worst_axis_1e-16_ohm_m2": 21.8, "spin_polarisation_of_current_percent": 1}, "structure": {"cell": {"a": 8.802, "b": 3.84, "c": 8.256, "beta": 108.52}, "sites": [["Ta", "4i", 0.3324, 0, 0.7769], ["Fe", "2a", 0, 0, 0], ["Fe", "4i", 0.3366, 0, 0.4477], ["Pt", "4i", 0.0072, 0, 0.3356], ["Pt", "4i", 0.3336, 0, 0.1123]], "relaxed_in": "r²SCAN", "starting_structure": "a calculated one from the Alexandria database"}, "ground_state": {"method": "r²SCAN", "program": "dft", "energy_above_hull_meV_per_atom": 68, "magnetic_order": "ferromagnetic"}, "notes_on_the_results": {"notes": ["The plasma frequency is 3.76 eV along b, 3.26 at 7° from the normal to the ab plane and 2.92 at 7° from a, with a root mean square of 3.33.", "The resistivity times λ is 13.4 × 10⁻¹⁶ Ω m² along b, 17.4 normal to the ab plane and 21.8 along a, with a harmonic mean of 16.9.", "The mean plasma frequency is 2.37 eV for the majority spin and 2.34 eV for the minority spin, which add in squares. In these sums the two spins have 0.16 and 0.36 states per eV and atom, with root-mean-square velocities of 4.42 and 2.94 × 10⁵ m/s. With one relaxation time, the current's spin polarisation is 1%, in favour of the majority spin."]}, "run_times": {"this_property": ["r²SCAN single point with band energies, 15 runs (9 atoms, 675 k-points, spin-polarised): from 30 s (bands at 164 k-points) to 58 s (bands at 461 k-points) on 16 vCPUs (AMD EPYC), summing to 9.9 min.", "BoltzTraP2, band interpolation and Boltzmann transport, 3 runs (9 atoms, 13 bands): from 5 s (164 irreducible k-points) to 11 s (1,101 irreducible k-points) on 4 vCPUs (AMD EPYC), summing to 21 s.", "BoltzTraP2, band interpolation and Boltzmann transport (9 atoms, 13 bands, 3,232 irreducible k-points): 34 s on 32 vCPUs (AMD EPYC).", "Together these used 3.0 vCPU-hours."]}}